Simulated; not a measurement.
{"formula": "ZrTi2Zn", "space_group": "P4/mmm", "property": "orbital make-up of the electronic states", "method": {"name": "r²SCAN, with Löwdin's projections of the states", "program": "our DFT code", "known_error": "In our tests on 61 crystals, our DFT code and VASP agreed within 0.05 eV on a centre and 1 point on a share nine times in ten, but another choice of orbitals often changes a share by 10 to 60% of itself, and typically moves a centre by 0.1 eV, or by 0.3 for an early metal's d and 0.7 for a metal's p."}, "notes": ["Our DFT code projects the states on free atoms' orbitals, made orthogonal by Löwdin's method, and our own script averages over energy, so counts and shares are approximate.", "A shell's centre is the mean energy of the middle 80% of its filled states, over all its element's atoms, and its marks are the means around their 10% and 90% points. Its count includes its share of the bonds, so a formally empty shell has one too.", "In our tests against measurement (in arXiv:1505.05245 and arXiv:2007.11150), r²SCAN put the d states of Zn and Cd 1.6 to 3.2 eV too high.", "Energies are from the Fermi level, and states are counted down to −17 eV. A shell may have gaps between its marks, so its centre is a mean and needn't be a level. Weight in a distant band can pull a mark far out, and the centre too.", "Densities of states are of both spins, and are converged to about 5%, except beside narrow peaks and in dips. Those at the Fermi level are averaged over about 0.1 eV, so beside a steep edge they take in its tail.", "The rest of the states lies in shells that aren't named, such as most elements' outer s, or in no orbital, as between the atoms. Most metals' empty p shells aren't projected on, so their neighbours' counts and shares take in part of that weight.", "The remaining notes are on the crystal's structure and ground state.", "r²SCAN can give a metal moments that are too large, or that the real one lacks, and can choose the wrong order."], "values": {"filled_shells": {"Zr 4d": {"electrons_per_atom": 3.5, "centre_eV": -1.43, "lower_mark_eV": -3.7, "upper_mark_eV": -0.3}, "Ti 3d": {"electrons_per_atom": 3.0, "centre_eV": -1.13, "lower_mark_eV": -2.9, "upper_mark_eV": -0.2}, "Zn 3d": {"electrons_per_atom": 9.9, "centre_eV": -6.85, "lower_mark_eV": -6.9, "upper_mark_eV": -6.8}}, "states_at_the_fermi_level_per_eV_per_atom": 0.73, "mean_states_per_eV_per_atom_in_ranges_from_the_fermi_level": {"−1.5 to 0 eV": 1.25, "−0.3 to 0 eV": 1.13, "0 to 0.3 eV": 0.63, "0 to 1.5 eV": 1.0}, "shares_at_the_fermi_level_percent": {"Ti 3d": 61, "Zr 4d": 28, "Zn 3d": 1, "the rest": 10}, "states_at_the_fermi_level_per_eV_per_atom_of_its_element": {"Zr 4d": 0.82, "Ti 3d": 0.9, "Zn 3d": 0.017}}, "structure": {"cell": {"a": 4.123, "c": 4.176}, "sites": [["Zr", "1a", 0, 0, 0], ["Ti", "2e", 0, 0.5, 0.5], ["Zn", "1c", 0.5, 0.5, 0]], "relaxed_in": "r²SCAN", "starting_structure": "a calculated one from the Alexandria database"}, "ground_state": {"method": "r²SCAN", "program": "our DFT code", "energy_above_hull_meV_per_atom": 59, "magnetic_order": "antiferromagnetic"}, "repeats": [{"of": "the analysis of the shells", "report": ["Our own script projected VASP's r²SCAN states of our DFT code's structure on free atoms' orbitals, made orthogonal by Löwdin's method, so counts and shares are approximate.", "Filled states per atom, of the shells that this analysis covers, with their centre, and in brackets their mean energies around the 10% and the 90% mark: Zr 4d, 3.5 electrons at −1.42 eV (−3.67 to −0.30); Ti 3d, 3.0 electrons at −1.13 eV (−2.93 to −0.23); Zn 3d, 9.9 electrons at −6.85 eV (−6.92 to −6.78).", "Energies are from the Fermi level, and states are counted down to −17 eV. A shell may have gaps between its marks, and a little weight in a distant band can pull either one far out."]}, {"of": "the analysis of the Fermi level", "report": ["Our own script projected VASP's r²SCAN states of our DFT code's structure on free atoms' orbitals, made orthogonal by Löwdin's method, so counts and shares are approximate.", "States at the Fermi level, per eV and per atom of each element: Zr 4d 0.827, Ti 3d 0.906 and Zn 3d 0.017. So the states there are 28% Zr 4d, 62% Ti 3d, 1% Zn 3d and 10% in other orbitals.", "All the states, of both spins, per eV and atom: 0.736 at the Fermi level. Below it they average 1.127 over 0.3 eV and 1.249 over 1.5 eV, and above it 0.628 and 0.996.", "Within 1.5 eV of the Fermi level, and averaged over about 0.1 eV, that density is highest (1.57) at −1.20 eV, and stays above half of that from −1.68 to −0.08 eV, which reaches beyond those 1.5 eV. It is lowest (0.44) at +0.30 eV."]}], "notes_on_the_results": {"notes": ["Within 1.5 eV of the Fermi level the density of states, per eV and atom and averaged over about 0.1 eV, is highest (1.59) at −1.20 eV. It stays above half of that from −1.68 to −0.08 eV, which reaches beyond those 1.5 eV. Within 1.5 eV of the Fermi level it is lowest (0.45) at +0.30 eV."]}, "run_times": {"this_property": ["Our DFT code, r²SCAN single point with density of states (8 atoms, 405 k-points, 2,048-point k-mesh for the density of states, spin-polarised): 28 s on 16 vCPUs (Intel Xeon)."]}}